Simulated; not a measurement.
{"formula": "CdZn3Te4", "space_group": "P-43m", "property": "vacancy", "of": {"defect": "Te vacancy", "charge": 0}, "method": {"name": "r²SCAN+rVV10 supercell, relaxed in a fixed cell", "program": "dft", "known_error": "In 25 pure metals the vacancy's energy was 0.3 eV from the measured one on average and up to 1.1 eV off, and five vacancies other than O's in compounds with a gap were 0.2 to 1.1 eV too low; no alloy or metallic compound was checked, and of magnetic compounds only two oxides, whose O vacancies were 0.3 and 0.9 eV too high."}, "notes": ["It is in a supercell of 64 atoms that repeats every 12.4 Å.", "In the compound the chemical potential of Te is at most its element's, and wherever it is lower, the vacancy costs less by as much.", "Only the neutral defect was calculated, though in a crystal with a gap a charged one may cost less.", "The values leave out spin–orbit coupling.", "The remaining notes are on the crystal's structure and ground state.", "The gap in r²SCAN+rVV10 is typically 20 to 30% too narrow, by our tests.", "With spin–orbit coupling a gap in r²SCAN+rVV10 is usually too narrow, so it needn't be nearer the real one than the gap without."], "structure": {"cell": {"a": 6.192}, "sites": [["Cd", "1a", 0, 0, 0], ["Zn", "3c", 0, 0.5, 0.5], ["Te", "4e", 0.2598, 0.2598, 0.2598]], "relaxed_in": "r²SCAN+rVV10", "starting_structure": "an ordered model of a disordered alloy, made by putting other elements into a structure from the Materials Project or the Crystallography Open Database and relaxing it with the learned potential PET-OMat"}, "values": {"formation_energy_with_its_atom_put_in_its_element_eV": 3.05, "the_same_with_no_atom_moved_eV": 4.26, "element_as": "trigonal Te (space group P3_121)", "change_of_net_moment_muB": 0.0}, "ground_state": {"method": "r²SCAN+rVV10", "program": "dft", "energy_above_hull_meV_per_atom": 11, "magnetic_order": "none"}, "notes_on_the_results": {"notes": ["Relaxing moves the nearest atoms: 3 Zn by between 0.51 Å inwards and 0.53 Å outwards; 1 Cd by 1.11 Å inwards. The only distance that shortens by 0.4 Å or more, to under 3.6 Å, is Cd–Zn, from 4.38 to 2.66 Å.", "The crystal's gap in r²SCAN+rVV10 is 1.57 eV, and the vacancy leaves no level deep in it, and no free electrons or holes. Its filled levels lie in the valence band or near it, so any electrons that it frees lie that low, which doesn't rule out a deep donor.", "A learned potential (PET-OMat) gave DFT its first guess. It also pushed the atoms around this vacancy to look for other minima, and the lowest that it reached in that way led DFT to the form that counts. Such a search can miss a still lower one. Also relaxed: the same site from its first guess, 0.17 eV higher (its largest move is Cd's 1.55 Å and its shortest new contact is Cd–Zn at 3.28 Å)."]}, "run_times": {"this_property": ["The learned potential PET-OMat, relaxations of a supercell with a vacancy (63 atoms, 1 defect position): 52 s on 16 vCPUs (AMD EPYC).", "r²SCAN+rVV10 relaxation in a fixed cell, 4 runs (4 k-points): from 41 s (63 atoms, 6 steps) to 74 s (63 atoms, 11 steps) on 16 vCPUs (AMD EPYC), summing to 3.4 min.", "r²SCAN+rVV10 single point, 8 runs (63 atoms): from 17 s (4 k-points) to 94 s (3×3×3 k-mesh) on 16 vCPUs (AMD EPYC), summing to 5.2 min.", "r²SCAN+rVV10 single point (8 atoms, 6×6×6 k-mesh): 13 s on 4 vCPUs (AMD EPYC).", "Together these used 2.6 vCPU-hours.", "Its runs, timed or not, include those on the perfect crystal, but not any shared ones behind its element's energy."]}}